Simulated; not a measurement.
{"formula": "Y3Ag4MnS8", "space_group": "C2/m", "property": "orbital make-up of the electronic states", "method": {"name": "r²SCAN, with Löwdin's projections of the states", "program": "our DFT code", "known_error": "In our tests on 61 crystals, our DFT code and VASP agreed within 0.05 eV on a centre and 1 point on a share nine times in ten, but another choice of orbitals often changes a share by 10 to 60% of itself, and typically moves a centre by 0.1 eV, or by 0.3 for an early metal's d and 0.7 for a metal's p."}, "notes": ["Our DFT code projects the states on free atoms' orbitals, made orthogonal by Löwdin's method, and our own script averages over energy, so counts and shares are approximate.", "A shell's centre is the mean energy of the middle 80% of its filled states, over all its element's atoms, and its marks are the means around their 10% and 90% points. Its count includes its share of the bonds, so a formally empty shell has one too.", "Energies are from the valence-band top, and states are counted down to −12 eV, or −17 for Y 4d and S 3p. A shell may have gaps between its marks, so its centre is a mean and needn't be a level. Weight in a distant band can pull a mark far out, and the centre too.", "The shares of the highest filled and the lowest empty state are means over any states that are degenerate with them. Those within 0.3 eV can differ, since a flatter band nearby can outweigh that state.", "The rest of the states lies in shells that aren't named, such as most elements' outer s, or in no orbital, as between the atoms. Most metals' empty p shells aren't projected on, so their neighbours' counts and shares take in part of that weight.", "The d shell of Y is wide enough to take in part of the neighbours' states, so its weight in the filled states can be too high.", "The remaining notes are on the crystal's structure and ground state.", "r²SCAN can choose the wrong magnetic order, or give one to a crystal that really has none."], "caution": "The crystal's structure or ground state is in some doubt; see the notes after the results.", "values": {"filled_shells": {"Ag 4d": {"electrons_per_atom": 9.8, "centre_eV": -3.09, "lower_mark_eV": -4.3, "upper_mark_eV": -1.4}, "Y 4d": {"electrons_per_atom": 1.8, "centre_eV": null, "lower_mark_eV": null, "upper_mark_eV": -1.1}, "Mn 3d": {"electrons_per_atom": 5.2, "centre_eV": -3.43, "lower_mark_eV": -4.7, "upper_mark_eV": -1.8}, "S 3p": {"electrons_per_atom": 4.9, "centre_eV": -2.83, "lower_mark_eV": -4.6, "upper_mark_eV": -0.8}}, "shares_within_0.3_eV_of_the_valence_band_top_percent": {"S 3p": 66, "Ag 4d": 24, "Y 4d": 2, "Mn 3d": 2, "the rest": 5}, "shares_within_0.3_eV_of_the_conduction_band_bottom_percent": {"S 3p": 53, "Mn 3d": 28, "Y 4d": 9, "Ag 4d": 4, "the rest": 6}, "shares_of_the_highest_filled_state_percent": {"S 3p": 71, "Ag 4d": 24, "Y 4d": 1, "Mn 3d": 1, "the rest": 4}, "shares_of_the_lowest_empty_state_percent": {"S 3p": 44, "Mn 3d": 34, "Y 4d": 15, "the rest": 7}, "other_spins_edge_below_the_valence_band_top_eV": 0.07, "other_spins_edge_above_the_conduction_band_bottom_eV": 1.38, "top_and_bottom_have_opposite_spins": false}, "structure": {"cell": {"a": 13.088, "b": 7.788, "c": 7.978, "beta": 124.53}, "sites": [["Ag", "2a", 0, 0, 0], ["Ag", "2b", 0, 0.5, 0], ["Ag", "4f", 0.25, 0.25, 0.5], ["Y", "2c", 0, 0, 0.5], ["Y", "4e", 0.25, 0.25, 0], ["Mn", "2d", 0, 0.5, 0.5], ["S", "4i", 0.2269, 0, 0.2166], ["S", "4i", 0.2509, 0, 0.763], ["S", "8j", 0.0028, 0.2804, 0.2898]], "relaxed_in": "r²SCAN", "starting_structure": "a calculated one from the Alexandria database"}, "ground_state": {"method": "r²SCAN", "program": "our DFT code", "energy_above_hull_meV_per_atom": 55, "magnetic_order": "ferromagnetic"}, "notes_on_the_results": {"notes": ["Part of Y 4d lies far down, among the s bands, which pull its lower mark down to −12.5 eV, and can pull its centre too, which comes out at −4.11 eV, so neither is given as a value.", "The remaining notes are on the crystal's structure and ground state.", "The gap depends on the magnetic order: on the k-points of the final runs in r²SCAN, an order with opposed spins at +7.3 meV per Mn has a gap about 0.4 eV wider than the given order's.", "Calculated moments can open a gap as narrow as this crystal's in one that is really a metal, as r²SCAN's do in TaSe₂, though a real gap may also be wider."]}, "run_times": {"this_property": ["Our DFT code, r²SCAN single point with density of states (16 atoms, 6×6×6 k-mesh, 10×10×10 k-mesh for the density of states, spin-polarised): 2.6 min on 16 vCPUs (AMD EPYC)."]}}